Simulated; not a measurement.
{"formula": "Hf2ZrTaFe8", "space_group": "P3m1", "property": "Bader charges", "method": {"name": "r²SCAN, with Bader's analysis of the density", "program": "our DFT code", "known_error": "In our tests on over 100 crystals, our DFT code's and VASP's mean charges of an element differed by 0.01 e in the median, and by about 0.3 e at most, in perchlorates, where our DFT code's match a calculation with all the electrons."}, "notes": ["Sites are numbered by element in the order of the structure's list, and are given only where an element's atoms differ by 0.05 e or more.", "A Bader charge is not an oxidation state: in a salt it's usually smaller, and in an alloy it also counts how the atoms share the space.", "Our own script averages the atoms' charges, and gives any maximum of the density on a bond between two like atoms of a non-metal or metalloid to those atoms.", "Electrons between the atoms, as in an electride, count as an atom's unless the density has a maximum there.", "The values leave out spin–orbit coupling.", "The remaining notes are on the crystal's structure and ground state.", "r²SCAN puts the magnetic metals Cr, Fe and Co too low in energy beside many of their compounds, so one that has been made can seem unstable, most of all where that element is among its competing phases.", "The magnetic orders were compared without spin–orbit coupling, which is strong on Ta, and can change which is lowest.", "r²SCAN can give a metal moments that are too large, or that the real one lacks, and can choose the wrong order."], "structure": {"cell": {"a": 4.963, "c": 8.095}, "sites": [["Hf", "1a", 0, 0, 0], ["Hf", "1b", "1/3", "2/3", 0.1251], ["Zr", "1a", 0, 0, 0.6195], ["Ta", "1b", "1/3", "2/3", 0.4994], ["Fe", "1c", "2/3", "1/3", 0.0601], ["Fe", "1c", "2/3", "1/3", 0.5596], ["Fe", "3d", 0.4987, 0.5013, 0.809], ["Fe", "3d", 0.8343, 0.1657, 0.3116]], "relaxed_in": "r²SCAN", "starting_structure": "a calculated one, made by putting other elements into a structure from the Materials Project or the Crystallography Open Database and relaxing it with the learned potential PET-OMat"}, "values": {"mean_charges_e": {"Hf": 1.32, "Zr": 1.41, "Ta": 0.62, "Fe": -0.58}, "charges_of_unlike_sites_e": {"Fe1": -0.64, "Fe2": -0.49, "Fe3": -0.61, "Fe4": -0.58}, "mean_basin_volumes_Å3": {"Hf": 14.3, "Zr": 13.6, "Ta": 17.1, "Fe": 14.2}}, "ground_state": {"method": "r²SCAN", "program": "our DFT code", "energy_above_hull_meV_per_atom": 19, "magnetic_order": "ferrimagnetic"}, "run_times": {"this_property": ["Our DFT code, r²SCAN single point with Bader charges (12 atoms, 600 k-points, spin-polarised): 70 s on 16 vCPUs (Intel Xeon)."]}}